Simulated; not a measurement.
{"formula": "TlPb2NpCl8", "space_group": "P2/m", "property": "magnetic ground state among collinear orders", "method": {"name": "r²SCAN+U (U = 1 eV on Np)", "program": "dft", "known_error": "Our tests don't give its error for the magnetic order of a compound of Np or Pu, and it can choose the wrong order, or give one to a crystal that really has none."}, "notes": ["The moments are spins alone, and a site's is that within a sphere whose radius is about 0.4 of its atom's shortest bond.", "The values with spin–orbit coupling rest on a further run, with no atom moved and the spins started along c. All the others leave it out. A small change in an actinide's spin doesn't show that the coupling matters little.", "The moments on neptunium are the spins alone, without the orbital moment, which opposes the spin and is usually as large or larger. The real moments on neptunium, and their order, may be quite different, or they may vanish.", "With spin–orbit coupling a gap in r²SCAN+U is usually too narrow, so it needn't be nearer the real one than the gap without."], "caution": "Some of these results are doubtful; see the notes after them.", "structure": {"cell": {"a": 6.694, "b": 8.946, "c": 6.712, "beta": 90.57}, "sites": [["Tl", "1a", 0, 0, 0], ["Pb", "2l", 0.5, 0.2461, 0.5], ["Np", "1b", 0, 0.5, 0], ["Cl", "2m", 0.2681, 0, 0.6218], ["Cl", "2n", 0.244, 0.5, 0.6659], ["Cl", "4o", 0.2484, 0.2805, 0.148]], "relaxed_in": "r²SCAN+U (U = 1 eV on Np)", "starting_structure": "a calculated one from the Alexandria database"}, "values": {"magnetic_order": "ferromagnetic", "kind_of_order_is_decided_in_this_method": false, "net_moment_μB_per_formula_unit": 4.0, "magnetisation_T": 0.12, "site_moments_μB": {"Np": 3.7}, "with_spin_orbit": {"sizes_of_spin_moments_μB": {"Np": 3.57}, "net_spin_moment_μB_per_formula_unit": 3.88}, "without_it_on_the_same_k_points": {"sizes_of_spin_moments_μB": {"Np": 3.7}, "net_spin_moment_μB_per_formula_unit": 4.0}, "list_of_orders": [{"order": "spins opposed in all of the Np–Np pairs at 6.69 Å, none at 6.71 Å and all at 8.95 Å", "energy_meV_per_magnetic_atom": -1.4}, {"order": "spins opposed in none of the Np–Np pairs at 6.69 Å, all at 6.71 Å and all at 8.95 Å", "energy_meV_per_magnetic_atom": -0.9}, {"order": "spins opposed in all of the Np–Np pairs at 6.69 Å, none at 6.71 Å and none at 8.95 Å", "energy_meV_per_magnetic_atom": -0.2}, {"order": "parallel spins", "energy_meV_per_magnetic_atom": 0}]}, "ground_state": {"method": "r²SCAN+U", "program": "dft", "energy_above_hull_meV_per_atom": 68}, "notes_on_the_results": {"notes": ["By their coarse meshes of k-points, the list's energies can be several meV off.", "The magnetic order is undecided, since the lowest states are too close to rank with confidence. One of them has opposed spins and no net moment, and the values are for another.", "This is the lowest state found from eight collinear starts. The list's distances and energies, per Np, are from rougher runs with fewer k-points, on the structure relaxed from parallel spins. With the full k-points, and relaxed only where that promised a gain, the best other state lies 0.1 meV per Np higher. The gap depends on the order: in r²SCAN+U and on the same k-points, another state, with opposed spins and no net moment, has a gap that is 0.05 eV wider. The list leaves out further states, from +0.3 up.", "The electrons with a U may settle in several states, and this is the lowest that a search found in this cell."]}}